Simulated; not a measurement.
{"formula": "Sn(BF4)2", "space_group": "C2/m", "property": "band gap", "method": {"name": "HSE06, without phonons or spin–orbit coupling, but for the values that name the coupling", "program": "dft"}, "notes": ["HSE06's band edges were sought on its k-mesh, at points where the ground state's bands lie at or near their edges, and where its own levels pointed to a narrower gap. So a place that symmetry doesn't fix is usually taken from those bands, and is only rough.", "The change that spin–orbit coupling makes to the gap is from HSE06 made self-consistent with it.", "Coordinates of k are in the reciprocal axes of the conventional cell."], "structure": {"cell": {"a": 9.381, "b": 4.92, "c": 6.024, "beta": 113.25}, "sites": [["Sn", "2a", 0, 0, 0], ["B", "4i", 0.2057, 0, 0.6922], ["F", "4i", 0.1634, 0, 0.4424], ["F", "4i", 0.3686, 0, 0.8103], ["F", "8j", 0.1459, 0.2293, 0.7634]], "relaxed_in": "r²SCAN+rVV10", "starting_structure": "a calculated one from the Alexandria database"}, "values": {"band_gap_eV": 6.33, "gap_type": "indirect", "valence_top_at": "near k = (0.01, 0.52, −0.5)", "conduction_bottom_at": "zone-boundary point k = (1, 0, 0)", "least_direct_gap_eV": 6.69, "least_direct_gap_at": "zone-boundary point k = (1, 0, 0)", "band_gap_with_spin_orbit_eV": 6.26, "least_direct_gap_with_spin_orbit_eV": 6.62}, "ground_state": {"method": "r²SCAN+rVV10", "program": "dft", "energy_above_hull_meV_per_atom": 0, "band_gap_eV": 5.33, "band_gap_with_spin_orbit_eV": 5.26, "magnetic_order": "none"}, "notes_on_the_results": {"on_the_method": {"known_error": "In our tests on 19 halides to which it gave over 6 eV, HSE06 was 2 eV narrower than the measured gap on average."}}, "run_times": {"this_property": ["HSE06 single point with band energies, 2 runs (11 atoms): 8 s (30 k-points, bands at 2 k-points) and 10 s (45 k-points, bands at 6 k-points) on 16 vCPUs (AMD EPYC).", "HSE06+SOC single point with band energies (11 atoms, 30 k-points, bands at 2 k-points): 35 s on 16 vCPUs (AMD EPYC).", "Together these used 14 vCPU-minutes."]}}